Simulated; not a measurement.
{"formula": "SrSnSiO5", "space_group": "C2/c", "property": "spin–orbit splittings at the band edges", "method": {"name": "r²SCAN with spin–orbit coupling", "program": "dft", "known_error": "In our tests on 11 semiconductors with no atom heavier than tellurium, r²SCAN's split-off energies were typically 5% under the measured ones (in Carrier and Wei, arXiv:cond-mat/0403409), while its gaps are usually too narrow, and its spin splittings have had only one test against measurement (Sakano et al., arXiv:1205.3005)."}, "notes": ["The bands, and so the gap, were made self-consistent with spin–orbit coupling, with no atom moved.", "The crystal has an inversion, which with time reversal keeps every level twofold, so no band's spins are split.", "Coordinates of k are in the reciprocal axes of the conventional cell.", "The remaining notes are on the crystal's structure and ground state.", "The gap in r²SCAN is typically 20 to 30% too narrow, by our tests."], "structure": {"cell": {"a": 6.823, "b": 9.149, "c": 7.228, "beta": 113.55}, "sites": [["Sr", "4e", 0, 0.3383, 0.25], ["Sn", "4a", 0, 0, 0], ["Si", "4e", 0, 0.686, 0.25], ["O", "4e", 0, 0.079, 0.25], ["O", "8f", 0.1, 0.2109, 0.6223], ["O", "8f", 0.1796, 0.4239, 0.9085]], "relaxed_in": "r²SCAN", "starting_structure": "a calculated one from the Alexandria database"}, "values": {"r²SCAN_gap_without_the_coupling_eV": 4.0, "r²SCAN_gap_with_the_coupling_eV": 4.0, "valence_top_at": "near k = (0.42, 0, 0)", "conduction_bottom_at": "Γ", "valence_spin_splitting_meV": 0, "valence_spin_splitting_coefficient_α_eV_Å": 0, "conduction_spin_splitting_meV": 0, "conduction_spin_splitting_coefficient_α_eV_Å": 0}, "ground_state": {"method": "r²SCAN", "program": "dft", "energy_above_hull_meV_per_atom": 7, "magnetic_order": "none"}, "notes_on_the_results": {"notes": ["Without the coupling, neither edge is a threefold level that lies clear of the other bands, so no split-off energy is given."]}, "run_times": {"this_property": ["r²SCAN+SOC single point with band energies (16 atoms, 48 k-points, with a search for the band edges over many further k-points): 11 s on 16 vCPUs (AMD EPYC)."]}}